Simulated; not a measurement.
{"formula": "Mg2Co5GaSi2", "space_group": "P4/mbm", "property": "orbital make-up of the electronic states", "method": {"name": "r²SCAN, with Löwdin's projections of the states", "program": "our DFT code", "known_error": "In our tests on 61 crystals, our DFT code and VASP agreed within 0.05 eV on a centre and 1 point on a share nine times in ten, but another choice of orbitals often changes a share by 10 to 60% of itself, and typically moves a centre by 0.1 eV, or by 0.3 for an early metal's d and 0.7 for a metal's p."}, "notes": ["Our DFT code projects the states on free atoms' orbitals, made orthogonal by Löwdin's method, and our own script averages over energy, so counts and shares are approximate.", "A shell's centre is the mean energy of the middle 80% of its filled states, over all its element's atoms, and its marks are the means around their 10% and 90% points. Its count includes its share of the bonds, so a formally empty shell has one too.", "Energies are from the Fermi level, and states are counted down to −12 eV, or −17 for Ga 4s, Ga 4p and Si 3p. A shell may have gaps between its marks, so its centre is a mean and needn't be a level. Weight in a distant band can pull a mark far out, and the centre too.", "Densities of states are of both spins, and are converged to about 5%, except beside narrow peaks and in dips. Those at the Fermi level are averaged over about 0.1 eV, so beside a steep edge they take in its tail.", "The rest of the states lies in shells that aren't named, such as most elements' outer s, or in no orbital, as between the atoms. Most metals' empty p shells aren't projected on, so their neighbours' counts and shares take in part of that weight.", "The remaining notes are on the crystal's structure and ground state.", "r²SCAN puts the magnetic metals Cr, Fe and Co too low in energy beside many of their compounds, so one that has been made can seem unstable, most of all where that element is among its competing phases.", "r²SCAN can give a metal moments that are too large, or that the real one lacks, and can choose the wrong order."], "caution": "The crystal's structure or ground state is in some doubt; see the notes after the results.", "values": {"filled_shells": {"Co 3d": {"electrons_per_atom": 8.1, "centre_eV": -1.98, "lower_mark_eV": -4.0, "upper_mark_eV": -0.8}, "Ga 4s": {"electrons_per_atom": 1.2, "centre_eV": -7.31, "lower_mark_eV": -9.3, "upper_mark_eV": -4.1}, "Ga 4p": {"electrons_per_atom": 2.7, "centre_eV": -3.64, "lower_mark_eV": -7.3, "upper_mark_eV": -1.1}, "Si 3p": {"electrons_per_atom": 3.2, "centre_eV": -4.61, "lower_mark_eV": -7.2, "upper_mark_eV": -2.0}}, "states_at_the_fermi_level_per_eV_per_atom": 0.32, "mean_states_per_eV_per_atom_in_ranges_from_the_fermi_level": {"−1.5 to 0 eV": 1.13, "−0.3 to 0 eV": 0.32, "0 to 0.3 eV": 0.29, "0 to 1.5 eV": 0.46}, "shares_at_the_fermi_level_percent": {"Co 3d": 66, "Si 3p": 7, "Ga 4p": 5, "the rest": 23}, "states_at_the_fermi_level_per_eV_per_atom_of_its_element": {"Co 3d": 0.41, "Ga 4s": 0.005, "Ga 4p": 0.15, "Si 3p": 0.1}}, "structure": {"cell": {"a": 9.159, "c": 3.004}, "sites": [["Mg", "4g", 0.1712, 0.6712, 0], ["Co", "2c", 0, 0.5, 0.5], ["Co", "8j", 0.0698, 0.2023, 0.5], ["Ga", "2a", 0, 0, 0], ["Si", "4g", 0.3722, 0.8722, 0]], "relaxed_in": "r²SCAN", "starting_structure": "a calculated one from the Alexandria database"}, "ground_state": {"method": "r²SCAN", "program": "our DFT code", "energy_above_hull_meV_per_atom": 102, "magnetic_order": "antiferromagnetic", "kind_of_order_is_decided_in_this_method": false}, "notes_on_the_results": {"notes": ["Within 1.5 eV of the Fermi level the density of states, per eV and atom and averaged over about 0.1 eV, is highest (2.07) at the lower end of that range. Within 1.5 eV of the Fermi level it is lowest (0.18) at −0.30 eV.", "The remaining notes are on the crystal's structure and ground state.", "The magnetic order is undecided, since the lowest states are too close to rank with confidence."]}, "run_times": {"this_property": ["Our DFT code, r²SCAN single point with density of states (20 atoms, 192 k-points, 1,078-point k-mesh for the density of states, spin-polarised): 6.6 min on 16 vCPUs (Intel Xeon).", "Our DFT code, r²SCAN single point with density of states (20 atoms, 648 k-points, 1,078-point k-mesh for the density of states, spin-polarised): 8.7 min on 32 vCPUs (Intel Xeon).", "Our DFT code, r²SCAN single point with density of states, with its SCF unconverged (20 atoms, 648 k-points, 1,078-point k-mesh for the density of states, spin-polarised): 12 min on 16 vCPUs (Intel Xeon).", "Together these used 9.7 vCPU-hours."]}}